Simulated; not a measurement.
{"formula": "YAg2GaS4", "space_group": "P1", "property": "self-trapping of a carrier as a small polaron", "of": {"carrier": "electron"}, "method": {"name": "r²SCAN supercell at one k-point, searched from several distortions in PBEsol, with the carrier's self-interaction avoided by taking its energy from an orbital of the distorted, neutral cell and its forces from a run with a twentieth of it", "program": "VASP 6.6.1, with our DFT code for the permittivities", "known_error": "In 34 cases in oxides and halides, of which only three were free holes, it agreed with measurement on whether a carrier traps itself."}, "notes": ["A starting distortion around a single atom was calculated for Ga and Y, and for no other element.", "Only a few of the crystal's bonds and sites were distorted, so a trap elsewhere isn't ruled out.", "The remaining notes are on the crystal's structure and ground state.", "r²SCAN puts Cu's and Ag's filled d levels too high, so such a compound's gap is typically 0.6 to 1.1 eV too narrow, and can close."], "values": {"trapping_energy_eV": 0.0}, "structure": {"cell": {"a": 7.535, "b": 7.786, "c": 7.801, "alpha": 103.25, "beta": 109.99, "gamma": 112.96}, "sites": [["Ag", "1a", 0, 0, 0], ["Ag", "1a", 0.2212, 0.9388, 0.4368], ["Ag", "1a", 0.4782, 0.1818, 0.1636], ["Ag", "1a", 0.7244, 0.4127, 0.9578], ["Y", "1a", 0.3793, 0.5927, 0.9736], ["Y", "1a", 0.8565, 0.0787, 0.4417], ["Ga", "1a", 0.4332, 0.5495, 0.5205], ["Ga", "1a", 0.9695, 0.5799, 0.5732], ["S", "1a", 0.2873, 0.372, 0.1832], ["S", "1a", 0.3479, 0.3088, 0.6533], ["S", "1a", 0.3521, 0.7784, 0.6914], ["S", "1a", 0.4241, 0.8868, 0.2559], ["S", "1a", 0.812, 0.7776, 0.6268], ["S", "1a", 0.8255, 0.7899, 0.1558], ["S", "1a", 0.8793, 0.3556, 0.2738], ["S", "1a", 0.929, 0.3911, 0.7578]], "relaxed_in": "r²SCAN", "starting_structure": "a calculated one from the Alexandria database"}, "ground_state": {"method": "r²SCAN", "program": "our DFT code", "energy_above_hull_meV_per_atom": 92, "magnetic_order": "none"}, "notes_on_the_results": {"notes": ["The supercell has 64 atoms, and its images lie 12.2 Å apart. In that cell, at one mean-value k-point, away from Γ, VASP relaxed five starting distortions with PBEsol, and then with r²SCAN the lowest that stayed localised and the likeliest that didn't. In r²SCAN, at that k-point, the undistorted cell's lowest empty orbital is 38% on Ga, 37% on S, 14% on Y and 12% on Ag, counting only what lies within spheres about the atoms, which would miss much of it if it is s-like.", "No self-trapped electron was found. PBEsol kept the electron on a single Ga (one with 4 S neighbours), but in r²SCAN it spread too far to count as localised. So the trapping energy is given as 0. A large polaron, wider than the cell, isn't ruled out."]}, "run_times": {"this_property": ["Our DFT code, r²SCAN single point (16 atoms, 3×3×3 k-mesh): 25 s on 4 vCPUs (Intel Xeon).", "Our DFT code, r²SCAN DFPT Γ-point phonons, permittivity and Born charges with their ground state (16 atoms, 4×4×4 k-mesh, further k-points of its own for the field's response): 5.7 min on 16 vCPUs (Intel Xeon).", "pydefect, finite-size charge corrections, 4 runs: 2 to 4 s each on 4 vCPUs (AMD EPYC), summing to 12 s."]}}